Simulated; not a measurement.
{"formula": "C6H4MoN6O8Zn2", "space_group": "I-42m", "property": "Raman spectrum", "method": {"name": "harmonic modes at Γ, from force constants by displacements in r²SCAN+rVV10, and Born charges and Raman tensors by perturbation theory in r²SCAN, with Placzek's formula for a powder's areas at 532 nm and 300 K, off resonance", "program": "The DFT code, with our own scripts for the modes, their symmetries and their areas", "known_error": "In our tests on 40 insulators, half of 110 measured Raman lines were met within 1.4%, and nine in ten within 7%; the line of largest area was the one that is measured strongest in 8 of 10 crystals (whose spectra we took from memory), and no efficiency was set against a measured one."}, "notes": ["Strongest means of largest area. Widths aren't calculated, and a narrow line may stand taller.", "Only a few kinds of bond are examined in naming a mode's motion, so it may also stretch others.", "Polar modes are given at their transverse frequencies, with only the Raman area that is scattered within about 15 cm⁻¹ of those. Their longitudinal and oblique waves scatter at other frequencies, and are left out of the lines, the total and the shares.", "The remaining notes are on the crystal's structure and ground state.", "The gap in r²SCAN+rVV10 is typically 20 to 30% too narrow, by our tests."], "caution": "Some of these results are doubtful; see the notes after them.", "values": {"lines_allowed_by_symmetry": 100, "strongest_line_cm-1": 68, "strongest_line_percent_of_area": 22, "strongest_line_efficiency_1e-9_per_cm_per_sr": 180, "total_efficiency_1e-9_per_cm_per_sr": 800, "lines": [{"frequency_cm-1": 32, "symmetry": "A1", "area_percent_of_strongest": null, "kinetic_energy_and_motion": "O 42%, C 37%, N 15%; turns C₃H₂O₂N₃ groups"}, {"frequency_cm-1": 38, "symmetry": "E", "area_percent_of_strongest": null, "kinetic_energy_and_motion": "O 29%, Zn 25%, C 19%"}, {"frequency_cm-1": 50, "symmetry": "E", "area_percent_of_strongest": null, "kinetic_energy_and_motion": "O 61%, Mo 17%"}, {"frequency_cm-1": 58, "symmetry": "B2", "area_percent_of_strongest": 4, "kinetic_energy_and_motion": "O 55%, N 28%; shifts C₃H₂O₂N₃ groups"}, {"frequency_cm-1": 68, "symmetry": "E", "area_percent_of_strongest": 100, "kinetic_energy_and_motion": "C 36%, O 33%, N 15%; turns C₃H₂O₂N₃ groups"}, {"frequency_cm-1": 73, "symmetry": "B1", "area_percent_of_strongest": 7, "kinetic_energy_and_motion": "Zn 43%, Mo 23%"}, {"frequency_cm-1": 74, "symmetry": "B2", "area_percent_of_strongest": 1, "kinetic_energy_and_motion": "C 46%, O 20%, N 19%; turns C₃H₂O₂N₃ groups"}, {"frequency_cm-1": 75, "symmetry": "E", "area_percent_of_strongest": 2, "kinetic_energy_and_motion": "O 45%, Zn 26%"}, {"frequency_cm-1": 85, "symmetry": "B2", "area_percent_of_strongest": 7, "kinetic_energy_and_motion": "C 32%, O 19%, N 19%; shifts C₃H₂O₂N₃ groups"}, {"frequency_cm-1": 87, "symmetry": "A1", "area_percent_of_strongest": 5, "kinetic_energy_and_motion": "N 35%, O 32%, C 29%; shifts C₃H₂O₂N₃ groups"}, {"frequency_cm-1": 90, "symmetry": "E", "area_percent_of_strongest": 6, "kinetic_energy_and_motion": "O 65%"}, {"frequency_cm-1": 103, "symmetry": "B1", "area_percent_of_strongest": 4, "kinetic_energy_and_motion": "O 74%, N 18%; turns C₃H₂O₂N₃ groups"}, {"frequency_cm-1": 114, "symmetry": "E", "area_percent_of_strongest": 13, "kinetic_energy_and_motion": "O 59%"}, {"frequency_cm-1": 121, "symmetry": "A1", "area_percent_of_strongest": 19, "kinetic_energy_and_motion": "C 35%, O 33%, N 29%; shifts C₃H₂O₂N₃ groups"}, {"frequency_cm-1": 124, "symmetry": "B1", "area_percent_of_strongest": 11, "kinetic_energy_and_motion": "O 95%; bends C₃H₂O₂N₃ groups"}, {"frequency_cm-1": 133, "symmetry": "E", "area_percent_of_strongest": 9, "kinetic_energy_and_motion": "O 72%, C 15%"}, {"frequency_cm-1": 141, "symmetry": "A1", "area_percent_of_strongest": 2, "kinetic_energy_and_motion": "O 65%, Zn 34%"}, {"frequency_cm-1": 149, "symmetry": "E", "area_percent_of_strongest": "<1", "kinetic_energy_and_motion": "O 52%, Mo 24%"}, {"frequency_cm-1": 170, "symmetry": "E", "area_percent_of_strongest": 3, "kinetic_energy_and_motion": "O 35%, Zn 33%"}, {"frequency_cm-1": 181, "symmetry": "B1", "area_percent_of_strongest": "<1", "kinetic_energy_and_motion": "O 36%, Mo 36%"}, {"frequency_cm-1": 185, "symmetry": "B2", "area_percent_of_strongest": 1, "kinetic_energy_and_motion": "Zn 51%, O 28%, Mo 21%"}, {"frequency_cm-1": 189, "symmetry": "E", "area_percent_of_strongest": "<1", "kinetic_energy_and_motion": "O 33%, N 32%, Zn 16%"}, {"frequency_cm-1": 205, "symmetry": "E", "area_percent_of_strongest": "<1", "kinetic_energy_and_motion": "O 39%, N 26%"}, {"frequency_cm-1": 206, "symmetry": "B1", "area_percent_of_strongest": 12, "kinetic_energy_and_motion": "N 53%, C 23%; turns C₃H₂O₂N₃ groups"}, {"frequency_cm-1": 215, "symmetry": "B2", "area_percent_of_strongest": "<1", "kinetic_energy_and_motion": "C 43%, O 18%, N 17%; bends C₃H₂O₂N₃ groups"}, {"frequency_cm-1": 215, "symmetry": "E", "area_percent_of_strongest": "<1", "kinetic_energy_and_motion": "Zn 62%, O 22%"}, {"frequency_cm-1": 216, "symmetry": "A1", "area_percent_of_strongest": 1, "kinetic_energy_and_motion": "C 56%, N 27%; bends C₃H₂O₂N₃ groups"}, {"frequency_cm-1": 221, "symmetry": "E", "area_percent_of_strongest": 2, "kinetic_energy_and_motion": "C 52%, N 25%; bends C₃H₂O₂N₃ groups"}, {"frequency_cm-1": 235, "symmetry": "B2", "area_percent_of_strongest": "<1", "kinetic_energy_and_motion": "Zn 70%"}, {"frequency_cm-1": 254, "symmetry": "A1", "area_percent_of_strongest": "<1", "kinetic_energy_and_motion": "Zn 58%, O 41%"}, {"frequency_cm-1": 263, "symmetry": "B1", "area_percent_of_strongest": "<1", "kinetic_energy_and_motion": "C 47%, N 23%, Zn 15%"}, {"frequency_cm-1": 291, "symmetry": "E", "area_percent_of_strongest": 2, "kinetic_energy_and_motion": "Zn 40%, C 38%"}, {"frequency_cm-1": 292, "symmetry": "B2", "area_percent_of_strongest": "<1", "kinetic_energy_and_motion": "O 74%, Mo 23%"}, {"frequency_cm-1": 319, "symmetry": "B1", "area_percent_of_strongest": 1, "kinetic_energy_and_motion": "O 76%"}, {"frequency_cm-1": 324, "symmetry": "B1", "area_percent_of_strongest": 1, "kinetic_energy_and_motion": "O 53%, N 19%, C 16%; bends C₃H₂O₂N₃ groups"}, {"frequency_cm-1": 325, "symmetry": "E", "area_percent_of_strongest": 1, "kinetic_energy_and_motion": "O 49%, N 24%, C 18%; bends C₃H₂O₂N₃ groups"}, {"frequency_cm-1": 351, "symmetry": "A1", "area_percent_of_strongest": 12, "kinetic_energy_and_motion": "O 96%"}, {"frequency_cm-1": 368, "symmetry": "E", "area_percent_of_strongest": 3, "kinetic_energy_and_motion": "O 74%, Mo 17%"}, {"frequency_cm-1": 369, "symmetry": "B2", "area_percent_of_strongest": 3, "kinetic_energy_and_motion": "O 88%"}, {"frequency_cm-1": 381, "symmetry": "B1", "area_percent_of_strongest": 2, "kinetic_energy_and_motion": "O 85%"}, {"frequency_cm-1": 397, "symmetry": "E", "area_percent_of_strongest": "<1", "kinetic_energy_and_motion": "O 73%, Mo 19%"}, {"frequency_cm-1": 486, "symmetry": "A1", "area_percent_of_strongest": 3, "kinetic_energy_and_motion": "O 49%, C 26%, N 24%; bends C₃H₂O₂N₃ groups"}, {"frequency_cm-1": 486, "symmetry": "E", "area_percent_of_strongest": "<1", "kinetic_energy_and_motion": "O 49%, C 25%, N 23%; bends C₃H₂O₂N₃ groups"}, {"frequency_cm-1": 487, "symmetry": "B2", "area_percent_of_strongest": "<1", "kinetic_energy_and_motion": "O 49%, C 25%, N 23%; bends C₃H₂O₂N₃ groups"}, {"frequency_cm-1": 587, "symmetry": "B1", "area_percent_of_strongest": "<1", "kinetic_energy_and_motion": "N 43%, O 39%, C 15%; bends C₃H₂O₂N₃ groups"}, {"frequency_cm-1": 590, "symmetry": "E", "area_percent_of_strongest": 1, "kinetic_energy_and_motion": "N 43%, O 38%, C 16%; bends C₃H₂O₂N₃ groups"}, {"frequency_cm-1": 652, "symmetry": "E", "area_percent_of_strongest": "<1", "kinetic_energy_and_motion": "C 43%, N 34%, H 23%; bends C₃H₂O₂N₃ groups"}, {"frequency_cm-1": 654, "symmetry": "B1", "area_percent_of_strongest": "<1", "kinetic_energy_and_motion": "C 43%, N 34%, H 22%; bends C₃H₂O₂N₃ groups"}, {"frequency_cm-1": 664, "symmetry": "E", "area_percent_of_strongest": "<1", "kinetic_energy_and_motion": "N 67%, C 27%; bends C₃H₂O₂N₃ groups"}, {"frequency_cm-1": 665, "symmetry": "B2", "area_percent_of_strongest": "<1", "kinetic_energy_and_motion": "N 67%, C 28%; bends C₃H₂O₂N₃ groups"}, {"frequency_cm-1": 667, "symmetry": "A1", "area_percent_of_strongest": "<1", "kinetic_energy_and_motion": "N 67%, C 28%; bends C₃H₂O₂N₃ groups"}, {"frequency_cm-1": 758, "symmetry": "B2", "area_percent_of_strongest": "<1", "kinetic_energy_and_motion": "N 60%, C 28%; bends C₃H₂O₂N₃ groups"}, {"frequency_cm-1": 758, "symmetry": "A1", "area_percent_of_strongest": 1, "kinetic_energy_and_motion": "N 60%, C 28%; bends C₃H₂O₂N₃ groups"}, {"frequency_cm-1": 759, "symmetry": "E", "area_percent_of_strongest": 1, "kinetic_energy_and_motion": "N 60%, C 28%; bends C₃H₂O₂N₃ groups"}, {"frequency_cm-1": 822, "symmetry": "B2", "area_percent_of_strongest": "<1", "kinetic_energy_and_motion": "H 77%, C 16%; bends C₃H₂O₂N₃ groups"}, {"frequency_cm-1": 822, "symmetry": "E", "area_percent_of_strongest": "<1", "kinetic_energy_and_motion": "H 77%, C 16%; bends C₃H₂O₂N₃ groups"}, {"frequency_cm-1": 824, "symmetry": "A1", "area_percent_of_strongest": "<1", "kinetic_energy_and_motion": "H 81%, C 17%; bends C₃H₂O₂N₃ groups"}, {"frequency_cm-1": 838, "symmetry": "A1", "area_percent_of_strongest": 10, "kinetic_energy_and_motion": "O 65%, N 26%; bends C₃H₂O₂N₃ groups"}, {"frequency_cm-1": 840, "symmetry": "E", "area_percent_of_strongest": "<1", "kinetic_energy_and_motion": "O 66%, N 25%; bends C₃H₂O₂N₃ groups"}, {"frequency_cm-1": 841, "symmetry": "B2", "area_percent_of_strongest": 2, "kinetic_energy_and_motion": "O 67%, N 24%; bends C₃H₂O₂N₃ groups"}, {"frequency_cm-1": 855, "symmetry": "E", "area_percent_of_strongest": 11, "kinetic_energy_and_motion": "O 77%, Mo 18%; stretches Mo–O"}, {"frequency_cm-1": 859, "symmetry": "B2", "area_percent_of_strongest": "<1", "kinetic_energy_and_motion": "O 78%, Mo 17%; stretches Mo–O"}, {"frequency_cm-1": 896, "symmetry": "B1", "area_percent_of_strongest": "<1", "kinetic_energy_and_motion": "H 58%, C 26%; bends C₃H₂O₂N₃ groups"}, {"frequency_cm-1": 898, "symmetry": "E", "area_percent_of_strongest": "<1", "kinetic_energy_and_motion": "H 63%, C 29%; bends C₃H₂O₂N₃ groups"}, {"frequency_cm-1": 913, "symmetry": "E", "area_percent_of_strongest": "<1", "kinetic_energy_and_motion": "O 75%, Mo 16%; stretches Mo–O"}, {"frequency_cm-1": 916, "symmetry": "B1", "area_percent_of_strongest": 2, "kinetic_energy_and_motion": "O 70%; stretches Mo–O"}, {"frequency_cm-1": 965, "symmetry": "A1", "area_percent_of_strongest": 36, "kinetic_energy_and_motion": "O 100%; stretches Mo–O"}, {"frequency_cm-1": 971, "symmetry": "B1", "area_percent_of_strongest": "<1", "kinetic_energy_and_motion": "C 59%, N 35%; bends C₃H₂O₂N₃ groups"}, {"frequency_cm-1": 972, "symmetry": "E", "area_percent_of_strongest": 3, "kinetic_energy_and_motion": "C 59%, N 34%; bends C₃H₂O₂N₃ groups"}, {"frequency_cm-1": 1049, "symmetry": "A1", "area_percent_of_strongest": 1, "kinetic_energy_and_motion": "N 50%, H 33%"}, {"frequency_cm-1": 1049, "symmetry": "E", "area_percent_of_strongest": "<1", "kinetic_energy_and_motion": "N 48%, H 35%; bends C₃H₂O₂N₃ groups"}, {"frequency_cm-1": 1049, "symmetry": "B2", "area_percent_of_strongest": "<1", "kinetic_energy_and_motion": "N 48%, H 35%; bends C₃H₂O₂N₃ groups"}, {"frequency_cm-1": 1132, "symmetry": "A1", "area_percent_of_strongest": 25, "kinetic_energy_and_motion": "H 38%, C 32%, N 22%"}, {"frequency_cm-1": 1133, "symmetry": "E", "area_percent_of_strongest": 1, "kinetic_energy_and_motion": "H 37%, C 33%, N 25%"}, {"frequency_cm-1": 1134, "symmetry": "B2", "area_percent_of_strongest": 1, "kinetic_energy_and_motion": "H 37%, C 32%, N 24%"}, {"frequency_cm-1": 1213, "symmetry": "A1", "area_percent_of_strongest": 11, "kinetic_energy_and_motion": "N 60%, C 32%; stretches C–N"}, {"frequency_cm-1": 1217, "symmetry": "B2", "area_percent_of_strongest": 1, "kinetic_energy_and_motion": "N 60%, C 34%; stretches C–N"}, {"frequency_cm-1": 1219, "symmetry": "E", "area_percent_of_strongest": "<1", "kinetic_energy_and_motion": "H 59%, N 28%; bends C₃H₂O₂N₃ groups"}, {"frequency_cm-1": 1221, "symmetry": "E", "area_percent_of_strongest": "<1", "kinetic_energy_and_motion": "N 59%, C 34%; stretches C–N"}, {"frequency_cm-1": 1222, "symmetry": "B1", "area_percent_of_strongest": "<1", "kinetic_energy_and_motion": "H 61%, N 27%; bends C₃H₂O₂N₃ groups"}, {"frequency_cm-1": 1332, "symmetry": "A1", "area_percent_of_strongest": 2, "kinetic_energy_and_motion": "C 36%, N 35%, O 29%"}, {"frequency_cm-1": 1334, "symmetry": "E", "area_percent_of_strongest": "<1", "kinetic_energy_and_motion": "C 38%, N 33%, O 29%"}, {"frequency_cm-1": 1337, "symmetry": "B2", "area_percent_of_strongest": "<1", "kinetic_energy_and_motion": "C 40%, N 31%, O 28%"}, {"frequency_cm-1": 1382, "symmetry": "A1", "area_percent_of_strongest": 58, "kinetic_energy_and_motion": "C 50%, N 30%"}, {"frequency_cm-1": 1387, "symmetry": "B2", "area_percent_of_strongest": 1, "kinetic_energy_and_motion": "C 44%, N 34%"}, {"frequency_cm-1": 1388, "symmetry": "E", "area_percent_of_strongest": 5, "kinetic_energy_and_motion": "C 47%, N 31%"}, {"frequency_cm-1": 1402, "symmetry": "E", "area_percent_of_strongest": "<1", "kinetic_energy_and_motion": "C 55%, N 28%, H 16%; stretches C–N antisymmetrically"}, {"frequency_cm-1": 1403, "symmetry": "B1", "area_percent_of_strongest": "<1", "kinetic_energy_and_motion": "C 56%, N 28%, H 17%; stretches C–N antisymmetrically"}, {"frequency_cm-1": 1497, "symmetry": "A1", "area_percent_of_strongest": 5, "kinetic_energy_and_motion": "C 65%, H 18%, N 17%"}, {"frequency_cm-1": 1497, "symmetry": "B2", "area_percent_of_strongest": 4, "kinetic_energy_and_motion": "C 65%, H 18%, N 17%"}, {"frequency_cm-1": 1498, "symmetry": "E", "area_percent_of_strongest": 1, "kinetic_energy_and_motion": "C 64%, N 18%, H 18%"}, {"frequency_cm-1": 1507, "symmetry": "E", "area_percent_of_strongest": "<1", "kinetic_energy_and_motion": "N 48%, C 24%, O 22%; stretches N–O antisymmetrically"}, {"frequency_cm-1": 1509, "symmetry": "B1", "area_percent_of_strongest": "<1", "kinetic_energy_and_motion": "N 51%, O 25%, C 20%; stretches N–O antisymmetrically"}, {"frequency_cm-1": 1537, "symmetry": "B1", "area_percent_of_strongest": "<1", "kinetic_energy_and_motion": "N 44%, C 42%; stretches C–N"}, {"frequency_cm-1": 1543, "symmetry": "E", "area_percent_of_strongest": 2, "kinetic_energy_and_motion": "N 47%, C 38%"}, {"frequency_cm-1": 3228, "symmetry": "B1", "area_percent_of_strongest": 1, "kinetic_energy_and_motion": "H 91%; stretches C–H"}, {"frequency_cm-1": 3228, "symmetry": "E", "area_percent_of_strongest": 5, "kinetic_energy_and_motion": "H 91%; stretches C–H"}, {"frequency_cm-1": 3243, "symmetry": "E", "area_percent_of_strongest": 1, "kinetic_energy_and_motion": "H 90%; stretches C–H"}, {"frequency_cm-1": 3244, "symmetry": "B2", "area_percent_of_strongest": 1, "kinetic_energy_and_motion": "H 90%; stretches C–H"}, {"frequency_cm-1": 3244, "symmetry": "A1", "area_percent_of_strongest": 11, "kinetic_energy_and_motion": "H 90%; stretches C–H"}], "optical_modes_by_where_symmetry_allows_them": {"Raman": "20A1 + 19B1", "Raman and infrared": "21B2 + 40E", "neither Raman nor infrared": "19A2"}, "mean_electronic_permittivity": 2.41}, "structure": {"cell": {"a": 13.577, "c": 9.349}, "sites": [["Zn", "8f", 0.3052, 0, 0], ["Mo", "4d", 0, 0.5, 0.25], ["C", "8i", 0.1655, 0.1655, 0.0029], ["C", "16j", 0.1621, 0.2345, 0.7986], ["O", "16j", 0.0424, 0.4017, 0.1433], ["O", "16j", 0.0744, 0.1881, 0.2034], ["N", "8i", 0.141, 0.141, 0.1456], ["N", "16j", 0.1188, 0.2357, 0.9294], ["H", "16j", 0.1392, 0.2842, 0.7149]], "relaxed_in": "r²SCAN+rVV10", "starting_structure": "a measured one from the Crystallography Open Database"}, "ground_state": {"method": "r²SCAN+rVV10", "program": "dft", "energy_above_hull_meV_per_atom": 407, "magnetic_order": "none"}, "notes_on_the_results": {"notes": ["Its lines under 50 cm⁻¹ aren't counted among the strongest, in the shares or in the efficiencies. They lie close to the laser's own line, and their areas go nearly as the inverse square of an unsure frequency. As calculated, and in percent of the strongest line above 50 cm⁻¹, those areas are 127 at 32, 33 at 38 and 28 at 50 cm⁻¹.", "For the three strongest lines above 50 cm⁻¹, the sites with at least 15% of the kinetic energy are: C2 (34%) and O2 (29%) in the E line at 68 cm⁻¹; C1 (31%), N1 (26%) and C2 (19%) in the A1 line at 1382 cm⁻¹; O1 (100%) in the A1 line at 965 cm⁻¹. An element's sites are numbered in the structure's order.", "With a least direct gap of only 2.76 eV in r²SCAN+rVV10, the Raman strengths are rough, and in our test a gap of 1.2 eV gave ZnO the wrong strongest line. They grow fast as a gap narrows, so any error in the gap shows in them, and a laser of 2.33 eV that is near the real gap, or above it, gives other strengths, by resonance.", "In its harmonic spectrum, by frozen waves, a mode at Γ or on the zone's boundary is too soft, beside the calculation's noise, to be sure of its frequency or that it's real.", "The remaining notes are on the crystal's structure and ground state.", "The crystal's relaxation moved far from the starting structure.", "Its volume ends 7% smaller and its cell's c ends 7% shorter than in the measured structure from which it began."]}, "run_times": {"this_property": ["r²SCAN+rVV10 finite-difference Γ-point phonons with their ground state (54 atoms, 3×3×3 k-mesh): 22 min on 16 vCPUs (Intel Xeon).", "r²SCAN DFPT permittivity and Born charges with their ground state (54 atoms, 3×3×3 k-mesh, further k-points of its own for the field's response): 48 s on 16 vCPUs (Intel Xeon).", "r²SCAN DFPT Raman tensors and χ⁽²⁾ with their ground state (54 atoms, 3×3×3 k-mesh, further k-points of its own for the field's response): 4.5 min on 16 vCPUs (Intel Xeon).", "Together these used 7.2 vCPU-hours."]}}